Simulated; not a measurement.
{"formula": "LiY4BiS8", "space_group": "R3m", "property": "spin–orbit splittings at the band edges", "method": {"name": "r²SCAN with spin–orbit coupling", "program": "dft", "known_error": "In our tests on 11 semiconductors with no atom heavier than tellurium, r²SCAN's split-off energies were typically 5% under the measured ones (in Carrier and Wei, arXiv:cond-mat/0403409), while its gaps are usually too narrow, and its spin splittings have had only one test against measurement (Sakano et al., arXiv:1205.3005)."}, "notes": ["The bands, and so the gap, were made self-consistent with spin–orbit coupling, with no atom moved.", "Coordinates of k are in the reciprocal axes of the conventional cell."], "caution": "The crystal's structure or ground state is in some doubt; see the notes after the results.", "structure": {"cell": {"a": 7.974, "c": 19.75}, "sites": [["Li", "3a", 0, 0, 0], ["Y", "3a", 0, 0, 0.2555], ["Y", "9b", 0.1713, 0.8287, 0.4623], ["Bi", "3a", 0, 0, 0.6382], ["S", "3a", 0, 0, 0.3885], ["S", "3a", 0, 0, 0.8722], ["S", "9b", 0.1607, 0.8393, 0.7166], ["S", "9b", 0.1749, 0.8251, 0.2073]], "relaxed_in": "r²SCAN+rVV10", "starting_structure": "a calculated one from the Alexandria database"}, "values": {"r²SCAN_gap_without_the_coupling_eV": 2.34, "r²SCAN_gap_with_the_coupling_eV": 2.25, "valence_top_at": "zone-boundary point k = (0, 0, 1.5)", "conduction_bottom_at": "Γ", "valence_spin_splitting_meV": 0, "valence_spin_splitting_coefficient_α_eV_Å": "under 0.05", "conduction_spin_splitting_meV": 0, "conduction_spin_splitting_coefficient_α_eV_Å": "under 0.05"}, "ground_state": {"method": "r²SCAN+rVV10", "program": "dft", "energy_above_hull_meV_per_atom": 69, "magnetic_order": "none"}, "notes_on_the_results": {"notes": ["Without the coupling, neither edge is a threefold level that lies clear of the other bands, so no split-off energy is given.", "Spins at the valence edge: the band's two branches lie within 1 meV of each other. Near the zone-boundary point k = (0, 0, 1.5) they have no splitting that is linear in k, or one with a coefficient under 0.05 eV Å.", "Spins at the conduction edge: the band's two branches lie within 1 meV of each other. Near Γ they have no splitting that is linear in k, or one with a coefficient under 0.05 eV Å. The fit gives about 0.045, which is too small to be resolved here.", "The remaining notes are on the crystal's structure and ground state.", "Spin–orbit coupling narrows the gap in r²SCAN+rVV10 little, if at all. In our tests on such compounds of Pb, Bi or Po, that gap was typically 20 to 30% narrower than HSE06's, which may itself be too wide."]}, "run_times": {"this_property": ["r²SCAN single point, 2 runs (14 atoms): 14 s (3×3×3 k-mesh) and 35 s (5×5×5 k-mesh) on 4 vCPUs (Intel Xeon).", "r²SCAN single point with band energies, 2 runs (14 atoms, 3×3×3 k-mesh): 17 s (bands at 6 k-points) and 36 s (bands at 40 k-points) on 4 vCPUs (Intel Xeon).", "r²SCAN+SOC single point with band energies (14 atoms, 3×3×3 k-mesh, with a search for the band edges over many further k-points): 75 s on 16 vCPUs (Intel Xeon).", "Together these used 27 vCPU-minutes."]}}